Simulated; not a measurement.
{"formula": "Sr6MgAu2", "space_group": "Immm", "property": "Bader charges", "method": {"name": "r²SCAN, with Bader's analysis of the density", "program": "our DFT code", "known_error": "In our tests on over 100 crystals, our DFT code's and VASP's mean charges of an element differed by 0.01 e in the median, and by about 0.3 e at most, in perchlorates, where our DFT code's match a calculation with all the electrons."}, "notes": ["Sites are numbered by element in the order of the structure's list, and are given only where an element's atoms differ by 0.05 e or more.", "A Bader charge is not an oxidation state: in a salt it's usually smaller, and in an alloy it also counts how the atoms share the space.", "Our own script averages the atoms' charges, and gives any maximum of the density on a bond between two like atoms of a non-metal or metalloid to those atoms.", "The values leave out spin–orbit coupling.", "The remaining notes are on the crystal's structure and ground state.", "r²SCAN can give a metal moments that are too large, or that the real one lacks, and can choose the wrong order."], "caution": "Some of these results are doubtful; see the notes after them.", "structure": {"cell": {"a": 10.533, "b": 10.908, "c": 12.053}, "sites": [["Sr", "8l", 0, 0.1938, 0.2428], ["Sr", "8m", 0.3182, 0, 0.3407], ["Sr", "8n", 0.2936, 0.1765, 0], ["Mg", "2a", 0, 0, 0], ["Mg", "2c", 0.5, 0.5, 0], ["Au", "4g", 0, 0.3019, 0], ["Au", "4j", 0.5, 0, 0.1315]], "relaxed_in": "r²SCAN", "starting_structure": "a calculated one from the Alexandria database"}, "values": {"mean_charges_e": null}, "ground_state": {"method": "r²SCAN", "program": "our DFT code", "energy_above_hull_meV_per_atom": 25, "magnetic_order": "antiferromagnetic"}, "notes_on_the_results": {"notes": ["A run for this analysis departs from the ground state's: a moment differs by 0.15 μB. So one of the two isn't converged, or they are in different states. For that reason its figures, which follow, don't count as the crystal's values.", "Bader charges, in e, as each element's mean: Sr +1.00, Mg −1.77 and Au −2.11.", "Where an element's atoms differ, their charges by site are: Sr1 +0.82, Sr2 +1.03, Sr3 +1.14, Mg1 −0.98, Mg2 −2.56, Au1 −2.19 and Au2 −2.03.", "The atoms' regions have mean volumes, in Å³, of: Sr 30.1, Mg 65.1 and Au 50.3.", "The remaining notes are on the crystal's structure and ground state.", "In its magnetic order, a distortion strains the crystal by up to 0.2% and shifts atoms by up to 0.01 Å, which is averaged out in the structure that is given."]}, "run_times": {"this_property": ["Our DFT code, r²SCAN single point with Bader charges, 2 runs (72 atoms, 48 k-points, spin-polarised): 41 to 69 min each on 32 vCPUs."]}}